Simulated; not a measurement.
{"material": "amorphous SiO₂/largely crystalline HfO₂ with an oxide layer of Pr", "family": "dipole layers between amorphous silica and largely crystalline hafnia", "design": {"dopant": "Pr", "codopant": null, "share": 50}, "added_cations_1e14_per_cm2": {"Pr": 7.26}, "method": "Learned potentials made this structure. NEP89 quenched the two films, and PET-MAD relaxed them, and then, with every mass set to 25 u, melted the middle of the stack at 5000 K, held it at 3200 K for 4.5 ps, cooled it to 1400 K in 9 ps and then to 100 K, and relaxed it. r²SCAN in our DFT code at 500 eV (PAW, Γ point, dipole correction) then relaxed it for up to 12 steps, towards 0.12 eV/Å. Atoms tagged 0 stayed where the potentials put them, and those tagged 2 moved as one body. The undoped stacks' and crystalline oxides' values were calculated beforehand in our DFT code, with the same PAW files. A threshold shift is the vacuum step of a blank, which is the same stack with a layer of HfO₂, less this stack's. The learned potential is poor for open 4f shells, so it melted La in place of Pr, and only the DFT relaxation tells the two apart. There Pr is trivalent, with its 4f electrons held in the core, so their levels are left out of the gap.", "check_against_measurements": "This method missed its check: for six elements, differences between mean shifts were 0.32 V off, where 0.25 was allowed and predicting no change gives 0.44. That supports a large change's direction, and not its size. The other quantities are unchecked. No measured shift was compared for Pr.", "limits": "There is no silicon channel, gate metal or fixed charge, and the layer was put at the interface by hand. The potentials have no explicit long-range electrostatics. PET-MAD's energies favour large dipoles more than r²SCAN's do, so it probably exaggerates differences between layers. The slab's free faces can set its gap. The melt's height is fixed by an assumed volume for each oxide, which the added thickness mostly repeats.", "note": "This is one small glass. Its step scatters from glass to glass by 0.6 to 1.2 V, depending on the layer, so only the mean of many is a prediction. A state's shares are as our DFT code divides it among the atoms, and another division would give other shares.", "caution": "Some of these results are doubtful; see the notes after them.", "zero_of_the_shifts": "The blank only adds HfO₂ to HfO₂, which should shift nothing, yet its vacuum step lies 0.26 ± 0.05 V from that of the stack with no layer, for an unknown cause. So the zero of these shifts is unsure by about that much, and those from the blank were mostly more negative than the measured ones.", "threshold_shift_of_all_cells_V": {"mean": -0.682, "standard_error": 0.071, "cells": 128, "mean_from_the_stack_with_no_layer": -0.417}, "r2SCAN": {"vacuum_step_hafnia_less_silica_eV": -1.375, "slab_gap_eV": 3.889, "highest_filled_state_shares": {"O": 0.95, "Si": 0.0, "Hf": 0.02, "Pr": 0.02}, "lowest_empty_state_shares": {"O": 0.39, "Si": 0.0, "Hf": 0.61, "Pr": 0.0}, "threshold_shift_V": -0.242, "largest_force_left_eV_per_angstrom": 0.104, "dopants": {"Pr": {"effective_coordination_number": 5.85, "oxygen_bond_angstrom": 2.429, "share_of_its_oxygens_on_Si": 0.37, "share_of_its_oxygens_on_Hf": 0.6}}, "Si_O_Si_bridges": 45, "oxygens_on_one_Si": 7, "O_O_bonds": 0}, "structure_from_the_learned_potentials": {"cell_angstrom": [10.5, 10.5, 29.0], "elements": "O O O O Si O Si O O O O O Si O O Si Si Si O Si Si O O O Si O Si O O Si O O O Si O O O O O Si Si O O Si O O O O O Si Si O O O O O O Si Si O Si O O O Si Si O O Si O O Si O O Hf Hf O O O O O O O O O Hf Hf O Hf O Hf Hf Hf Hf O O Hf O Hf O O O O O O O O Hf Hf O Hf Hf Hf O O O Hf O O O O O O Hf O Hf O O O O O O Hf Hf O O O Hf O O O O Hf Hf O Pr O Pr O Pr O Pr Pr O Pr O O O O O O O Pr Pr", "tags": "10110000110111101011100100001110110111110001000101110100000011100101001011211212112221121211122221221211121222221122222121121111121221211112221211111111111111111111", "positions_angstrom": [[3.677, 8.069, 10.408], [8.443, 6.073, 7.77], [4.878, 4.986, 13.508], [5.137, 9.988, 11.811], [9.724, 2.888, 8.251], [2.887, 0.908, 7.955], [4.263, 3.494, 6.923], [10.034, 6.24, 5.76], [2.577, 9.807, 11.996], [6.535, 5.717, 11.99], [4.219, 4.968, 6.256], [8.693, 6.271, 10.408], [3.415, 1.831, 9.167], [4.672, 5.705, 10.436], [1.241, 6.012, 12.673], [7.697, 0.242, 5.781], [0.637, 2.251, 10.651], [8.454, 5.959, 6.136], [6.979, 1.41, 10.801], [1.753, 5.002, 11.515], [4.914, 4.865, 11.843], [3.634, 6.554, 8.118], [2.22, 6.694, 5.954], [9.961, 3.03, 14.01], [1.938, 1.7, 6.869], [7.77, 4.581, 5.546], [6.352, 8.117, 6.04], [4.83, 7.526, 5.896], [7.623, 3.976, 9.785], [5.823, 0.291, 10.564], [8.958, 5.332, 12.899], [3.028, 2.708, 6.167], [8.914, 8.848, 8.969], [8.646, 5.209, 9.192], [8.655, 2.882, 7.063], [9.824, 2.019, 9.671], [5.54, 3.388, 11.433], [3.197, 4.339, 11.945], [2.18, 2.041, 10.169], [8.662, 3.891, 13.629], [7.491, 9.409, 8.424], [9.236, 10.458, 5.337], [0.541, 7.594, 7.854], [0.994, 9.846, 11.576], [6.641, 9.567, 5.308], [3.904, 3.24, 8.515], [10.012, 4.357, 8.885], [6.56, 9.69, 9.685], [6.643, 8.289, 7.623], [3.501, 6.566, 9.748], [7.069, 3.024, 11.048], [4.206, 7.853, 13.098], [7.672, 0.173, 7.415], [8.086, 7.655, 12.747], [0.144, 10.117, 7.622], [0.609, 8.67, 5.453], [5.844, 3.1, 6.752], [0.024, 8.908, 8.702], [0.727, 7.261, 6.254], [7.322, 1.73, 5.228], [8.018, 6.297, 11.899], [0.69, 3.74, 11.296], [2.065, 5.882, 10.157], [1.306, 0.767, 5.697], [0.179, 10.134, 5.992], [3.918, 8.818, 11.853], [0.671, 2.4, 7.67], [8.01, 3.021, 12.378], [3.73, 6.478, 6.52], [7.495, 7.1, 5.494], [4.61, 1.044, 9.843], [7.357, 3.101, 6.135], [10.496, 5.304, 15.509], [2.837, 0.559, 18.924], [7.504, 7.242, 23.344], [1.208, 4.046, 19.596], [8.054, 7.211, 15.741], [8.652, 1.992, 23.771], [4.612, 6.074, 16.056], [8.978, 3.743, 21.958], [0.1, 1.967, 19.998], [10.233, 9.016, 20.204], [3.401, 5.488, 23.769], [1.004, 3.739, 21.766], [0.965, 8.991, 23.724], [1.085, 10.489, 19.717], [9.474, 1.989, 18.223], [8.653, 8.99, 23.772], [6.298, 3.888, 19.514], [6.252, 3.744, 21.759], [3.731, 9.191, 18.284], [3.72, 1.999, 17.706], [0.628, 7.235, 19.532], [7.504, 3.742, 23.345], [3.407, 8.995, 23.768], [6.211, 8.993, 23.713], [4.843, 8.994, 22.238], [7.879, 0.729, 18.416], [10.095, 8.992, 22.249], [3.406, 1.992, 23.767], [7.201, 8.747, 19.031], [3.723, 3.742, 21.951], [9.78, 1.911, 16.265], [2.113, 3.472, 14.306], [2.437, 4.635, 16.585], [3.728, 7.242, 21.958], [5.179, 3.698, 17.813], [4.843, 1.994, 22.238], [7.507, 0.241, 23.345], [0.962, 1.993, 23.726], [10.095, 1.993, 22.25], [2.257, 3.74, 23.348], [6.335, 0.13, 19.564], [0.064, 0.1, 17.993], [8.976, 7.245, 21.953], [6.206, 5.493, 23.716], [2.257, 7.242, 23.349], [6.254, 7.24, 21.757], [1.006, 7.245, 21.765], [4.952, 5.381, 20.082], [3.726, 0.245, 21.951], [2.95, 3.367, 18.989], [5.139, 0.259, 17.919], [2.261, 0.242, 23.35], [1.428, 0.753, 14.395], [6.06, 7.224, 19.636], [10.003, 7.343, 17.938], [0.1, 3.759, 17.938], [5.524, 2.006, 20.022], [0.959, 5.496, 23.717], [2.097, 5.843, 19.059], [8.649, 5.495, 23.768], [4.84, 5.492, 22.24], [3.794, 5.326, 17.809], [6.211, 1.995, 23.712], [4.941, 9.123, 20.139], [10.262, 5.471, 20.163], [0.75, 3.44, 15.776], [2.801, 9.337, 16.531], [8.979, 0.242, 21.959], [1.005, 0.241, 21.769], [6.254, 0.241, 21.759], [1.264, 0.006, 16.213], [10.091, 5.495, 22.244], [7.245, 5.752, 19.034], [8.814, 5.478, 17.217], [0.499, 0.962, 11.67], [10.057, 7.271, 14.079], [1.963, 1.89, 16.766], [8.549, 9.173, 17.082], [10.269, 9.361, 15.457], [6.759, 2.11, 16.115], [2.892, 5.67, 14.472], [2.094, 8.688, 19.324], [6.134, 6.807, 14.374], [0.037, 9.171, 12.645], [7.656, 4.048, 14.9], [4.545, 7.323, 18.294], [7.882, 3.296, 18.301], [7.672, 0.261, 15.269], [0.818, 9.259, 10.056], [4.498, 1.918, 15.719], [3.3, 1.839, 13.7], [9.512, 0.61, 13.863]]}, "structure_after_r2SCAN": {"cell_angstrom": [10.5, 10.5, 29.0], "elements": "O O O O Si O Si O O O O O Si O O Si Si Si O Si Si O O O Si O Si O O Si O O O Si O O O O O Si Si O O Si O O O O O Si Si O O O O O O Si Si O Si O O O Si Si O O Si O O Si O O Hf Hf O O O O O O O O O Hf Hf O Hf O Hf Hf Hf Hf O O Hf O Hf O O O O O O O O Hf Hf O Hf Hf Hf O O O Hf O O O O O O Hf O Hf O O O O O O Hf Hf O O O Hf O O O O Hf Hf O Pr O Pr O Pr O Pr Pr O Pr O O O O O O O Pr Pr", "tags": "10110000110111101011100100001110110111110001000101110100000011100101001011211212112221121211122221221211121222221122222121121111121221211112221211111111111111111111", "positions_angstrom": [[3.695, 8.118, 10.379], [8.443, 6.073, 7.77], [4.771, 5.082, 13.446], [5.146, 10.012, 11.805], [9.724, 2.888, 8.251], [2.887, 0.908, 7.955], [4.263, 3.494, 6.923], [10.034, 6.24, 5.76], [2.575, 9.843, 11.949], [6.543, 5.71, 11.976], [4.219, 4.968, 6.256], [8.661, 6.317, 10.337], [3.413, 1.838, 9.163], [4.693, 5.768, 10.416], [1.29, 6.127, 12.598], [7.697, 0.242, 5.781], [0.641, 2.315, 10.617], [8.454, 5.959, 6.136], [6.975, 1.449, 10.826], [1.761, 5.055, 11.483], [4.886, 4.905, 11.802], [3.634, 6.554, 8.118], [2.22, 6.694, 5.954], [10.037, 3.261, 13.89], [1.938, 1.7, 6.869], [7.77, 4.581, 5.546], [6.352, 8.117, 6.04], [4.83, 7.526, 5.896], [7.606, 3.991, 9.769], [5.832, 0.321, 10.57], [8.985, 5.484, 12.804], [3.028, 2.708, 6.167], [8.913, 8.847, 8.964], [8.641, 5.209, 9.172], [8.655, 2.882, 7.063], [9.81, 2.035, 9.666], [5.531, 3.41, 11.465], [3.2, 4.289, 11.791], [2.176, 2.079, 10.145], [8.699, 4.058, 13.548], [7.491, 9.409, 8.424], [9.236, 10.458, 5.337], [0.541, 7.594, 7.854], [1.002, 9.922, 11.531], [6.641, 9.567, 5.308], [3.904, 3.24, 8.515], [10.012, 4.357, 8.885], [6.562, 9.731, 9.675], [6.643, 8.289, 7.623], [3.503, 6.614, 9.735], [7.064, 3.065, 11.051], [4.185, 7.904, 13.075], [7.672, 0.173, 7.415], [8.004, 7.763, 12.608], [0.144, 10.117, 7.622], [0.609, 8.67, 5.453], [5.844, 3.1, 6.752], [0.024, 8.908, 8.702], [0.727, 7.261, 6.254], [7.322, 1.73, 5.228], [7.984, 6.381, 11.81], [0.682, 3.803, 11.258], [2.072, 5.929, 10.119], [1.306, 0.767, 5.697], [0.179, 10.134, 5.992], [3.914, 8.874, 11.824], [0.671, 2.4, 7.67], [8.023, 3.108, 12.368], [3.73, 6.478, 6.52], [7.495, 7.1, 5.494], [4.604, 1.077, 9.872], [7.357, 3.101, 6.135], [10.644, 5.607, 15.367], [2.971, 0.888, 18.731], [7.637, 7.588, 23.138], [1.308, 4.376, 19.403], [8.124, 7.442, 15.595], [8.784, 2.338, 23.566], [4.678, 6.395, 15.942], [9.111, 4.089, 21.753], [0.211, 2.294, 19.808], [10.364, 9.356, 20.008], [3.534, 5.834, 23.564], [1.137, 4.085, 21.56], [1.098, 9.337, 23.519], [1.216, 10.821, 19.512], [9.592, 2.284, 18.035], [8.786, 9.336, 23.566], [6.416, 4.22, 19.316], [6.385, 4.09, 21.553], [3.863, 9.542, 18.089], [3.789, 2.366, 17.505], [0.75, 7.577, 19.333], [7.637, 4.088, 23.14], [3.54, 9.341, 23.562], [6.344, 9.339, 23.507], [4.976, 9.34, 22.033], [7.973, 1.051, 18.161], [10.228, 9.338, 22.044], [3.539, 2.338, 23.562], [7.312, 9.089, 18.834], [3.856, 4.088, 21.745], [9.849, 2.166, 16.09], [2.154, 3.835, 14.185], [2.562, 4.882, 16.501], [3.86, 7.588, 21.753], [5.283, 4.009, 17.648], [4.976, 2.34, 22.032], [7.64, 0.586, 23.139], [1.095, 2.339, 23.521], [10.228, 2.339, 22.045], [2.39, 4.086, 23.143], [6.448, 0.473, 19.36], [0.182, 0.41, 17.802], [9.109, 7.591, 21.748], [6.34, 5.839, 23.51], [2.39, 7.588, 23.144], [6.386, 7.586, 21.551], [1.139, 7.591, 21.559], [5.062, 5.72, 19.879], [3.86, 0.591, 21.746], [3.056, 3.689, 18.862], [5.267, 0.644, 17.714], [2.394, 0.587, 23.144], [1.566, 1.073, 14.241], [6.18, 7.569, 19.431], [10.119, 7.665, 17.753], [0.181, 4.062, 17.752], [5.657, 2.343, 19.847], [1.092, 5.842, 23.511], [2.206, 6.174, 18.885], [8.782, 5.841, 23.562], [4.973, 5.837, 22.035], [3.909, 5.652, 17.692], [6.344, 2.341, 23.506], [5.062, 9.482, 19.937], [10.369, 5.812, 19.956], [0.825, 3.708, 15.617], [2.978, 9.648, 16.326], [9.112, 0.588, 21.753], [1.138, 0.587, 21.564], [6.387, 0.587, 21.553], [1.417, 0.276, 16.02], [10.224, 5.841, 22.038], [7.345, 6.086, 18.837], [8.95, 5.767, 17.096], [0.502, 1.025, 11.617], [9.985, 7.464, 13.961], [2.014, 2.186, 16.631], [8.675, 9.468, 16.895], [10.433, 9.599, 15.313], [6.858, 2.31, 16.07], [2.876, 6.012, 14.442], [2.211, 9.026, 19.094], [6.184, 6.865, 14.256], [0.012, 9.301, 12.596], [7.723, 4.273, 14.833], [4.654, 7.674, 18.123], [7.989, 3.609, 18.117], [7.781, 0.469, 15.144], [0.828, 9.282, 10.038], [4.594, 2.259, 15.534], [3.459, 2.283, 13.502], [9.638, 0.846, 13.785]]}, "notes_on_the_results": {"known_limit": "Where our DFT code holds a lanthanide's 4f shell in the core, it uses pslibrary's PAW files with an added f projector. That projector was set by agreement with VASP, so a repeat in VASP isn't wholly independent. "}, "run_times": ["melt and quench of 2 cells with the learned potential PET-MAD, 64 runs (164 atoms): 1,977 to 4,476 s each on 4 vCPUs (AMD EPYC, Intel Xeon).", "r²SCAN relaxation in our DFT code, 128 runs (164 atoms): 141 to 1,120 s each on 16 vCPUs (AMD EPYC, Intel Xeon).", "HSE06 single point in our DFT code, 4 runs (164 atoms): 504 to 854 s each on 16 vCPUs (AMD EPYC, Intel Xeon)."]}